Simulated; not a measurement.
{"property": "migration barrier, by several methods", "host": "ZrO2", "host_structure": "monoclinic", "defect": "interstitial V", "charge": 5, "unpaired_electrons": 0, "definition": "The highest point of the lowest path that was found on which the guest can travel without end in at least one direction, counted from the defect's lowest form (a form is a relaxed local minimum), at a fixed charge and spin. As for diffusion in equilibrium, the path needn't pass through that form, though a guest that starts there has to get out of it first. The guest may take a host atom's site while that atom stays beside it (within 3.3 Å for the lowest form, unless the path has a lower one, and about 4.7 Å on the way, or 0.3 Å more in the larger cell). It leaves out the energy to form the defect, and any trapping at others. That path is r²SCAN's, for travel along [1 0 1]. A rough first look in r²SCAN tried the charges +5, +4, +3 and +2. This one was taken as the lowest of those over part of the gap. It needn't be the stable one at a given Fermi level.", "in_every_method": "The structures are r²SCAN's, in fixed supercells on the host's r²SCAN lattice, and the other methods' values are at those. A method shares the doubts of those that it builds on. There is no zero-point, thermal or spin–orbit term, and the two functionals have no added dispersion term. The values are for supercells with no spin polarisation, and a state with opposite moments on two parts of the defect can be lower. A charged cell has a uniform background, and no correction, which would nearly cancel in a barrier.", "check_against_measurements": "The only measured barriers of interstitials in oxides were of H, Li and He in TiO₂, SnO₂ and In₂O₃. The methods agreed far better with each other than with those. The search can miss a lower form or path, which no later method would mend, and a measured barrier can include trapping or be along a harder direction.", "methods": [{"method": "r²SCAN", "program": "dft", "how": "Plane-wave PAW DFT, on the host's r²SCAN lattice, with the supercell fixed and all atoms free. Forms were relaxed from many starts and joined by climbing-image elastic bands, in r²SCAN at 420 eV, in 96 sites with one mean-value k-point. The search then went on from its low forms and hops in 240 sites with the Γ point. In all it took 157 relaxations and 133 bands in r²SCAN. r²SCAN's barrier is from single points on the deciding structures, at 520 eV with one mean-value k-point. Those runs were made earlier, and aren't among the times below.", "known_error": "It missed 5 measured barriers in oxides by 0.42 eV on average (at worst 1.16 too low).", "barrier_eV": 2.22}, {"method": "HSE06", "program": "dft", "how": "r²SCAN's value, plus the change from r²SCAN to HSE06 in self-consistent single points, in 96 sites at 520 eV with one mean-value k-point.", "known_error": "It missed 5 measured barriers in oxides by 0.44 eV on average (at worst 1.17 too low).", "barrier_eV": 2.17}, {"method": "RPA+ on r²SCAN's orbitals", "program": "dft", "how": "r²SCAN's value, plus the change from r²SCAN to exact exchange with random-phase correlation and a local short-range correction, evaluated once on r²SCAN's orbitals. That is for the whole cell of 96 sites at 500 eV, without the cores' correlation, at the one k-point (½, ½, 0).", "known_error": "It missed 5 measured barriers in oxides by 0.47 eV on average (at worst 1.16 too low). Another k-point moved its change by up to 0.24 eV in a test with a small gap, and by 0.03 or less in four others.", "barrier_eV": 2.18, "each_run_with_its_scf": ["29.6 minutes on 32 vCPUs, with 28 GiB", "35.1 minutes on 32 vCPUs, with 28 GiB"]}, {"method": "RPA+ on HSE06's orbitals", "program": "dft", "how": "HSE06's value, plus the change from HSE06 to exact exchange with random-phase correlation and a local short-range correction, evaluated once on HSE06's orbitals. That is for the whole cell of 96 sites at 500 eV, without the cores' correlation, at the one k-point (½, ½, 0).", "known_error": "It missed 5 measured barriers in oxides by 0.47 eV on average (at worst 1.16 too low). Other k-points moved its change by up to 0.05 eV in five hops in Si and Ge.", "barrier_eV": 2.2, "each_run_with_its_scf": ["33.4 minutes on 32 vCPUs, with 40 GiB", "36.6 minutes on 32 vCPUs, with 40 GiB"]}, {"method": "CCSD(T) embedded in RPA+", "program": "dft", "how": "The value in RPA+ on HSE06's orbitals, plus the change when coupled cluster with singles, doubles and perturbative triples replaces it for a region around the defect, in the same cell and at the same k-point. It keeps about 8 to 11 virtual natural orbitals for each occupied one, with an MP2 correction for more. The rest of the crystal stays in RPA+.", "known_error": "It missed 5 measured barriers in oxides by 0.46 eV on average (at worst 1.13 too low). A larger region or more virtual orbitals moved it by up to 0.03 eV in five simple closed-shell hops.", "why_null": "It wasn't run, since a region of whole shells, with all the nearest neighbours of the atoms that change, would have over about 48 occupied orbitals, the limit that was set for these machines' memory.", "barrier_eV": null}], "structures": {"about": "r²SCAN's places in the smaller cell, in Å, of the atoms near the change, at the minimum and then at the saddle, where like atoms are paired by nearness. The saddle needn't lie beside the minimum, so the arrows needn't show a single hop, and an atom's periodic image may be nearer to the guest than the place that is shown.", "unit_cell_ang": [[5.154, 0.0, 0.0], [0.0, 5.226, 0.0], [-0.872, 0.0, 5.259]], "supercell_ang": [[-1.744, 0.0, 10.518], [9.436, 0.0, 5.259], [-0.872, 10.451, 5.259]], "atoms": ["V 0.00 0.00 0.00 → -1.79 0.06 -1.96", "O -3.87 -0.55 -3.41 → -3.27 -0.45 -2.68", "O -1.57 -1.12 -2.43 → -0.91 -1.17 -2.78", "Zr -3.21 0.13 -1.51 → -4.14 0.31 -0.31", "Zr -0.48 0.42 -3.66 → 0.07 0.23 -4.41", "O -1.59 -0.71 0.10 → -1.97 -0.84 -0.23", "O -1.98 1.62 -2.59 → -1.67 1.55 -2.89", "O 0.86 -1.35 -0.74 → 0.93 -1.61 -0.75", "O 0.47 -0.50 1.66 → 0.38 -0.63 1.92", "O 0.26 0.96 -1.52 → 0.03 0.85 -1.32", "O -0.15 1.69 0.78 → -0.29 2.17 0.98", "O -4.94 1.11 -1.72 → -5.09 1.17 -1.78", "O 1.31 -0.61 -3.34 → 1.53 -0.46 -3.30", "O 0.69 2.01 -4.27 → 0.72 2.09 -4.42", "O -4.16 -1.49 -0.69 → -4.40 -1.63 -0.70", "O -1.14 -1.01 -5.04 → -1.23 -1.03 -5.33", "O -2.59 1.59 0.08 → -2.51 1.54 -0.32", "Zr -5.64 0.48 -3.70 → -5.74 0.56 -3.67", "Zr -2.73 -2.17 -4.06 → -2.67 -2.16 -4.15", "O -5.36 2.10 0.92 → -5.22 1.82 0.72", "Zr -0.95 -2.68 -1.11 → -0.82 -2.67 -0.99", "O -4.65 -0.47 1.87 → -4.74 -0.52 1.62", "O -1.64 1.52 -5.19 → -1.54 1.54 -5.54", "O 1.70 -1.42 -6.06 → 1.43 -1.15 -5.77", "O -2.06 -3.65 -2.65 → -2.05 -3.54 -2.64", "Zr -1.72 0.63 1.96 → -1.26 0.50 1.55", "O -4.50 2.07 -4.31 → -4.34 1.83 -4.41", "O -3.43 -1.57 -6.02 → -3.54 -1.33 -5.94", "O -4.49 -3.20 -4.32 → -4.44 -3.09 -4.26", "Zr 2.37 0.07 -1.64 → 1.95 0.06 -1.33", "O 1.12 1.23 -7.00 → 1.06 1.09 -6.97", "O 0.75 -3.24 -4.39 → 0.67 -3.12 -4.36", "Zr -1.02 2.78 -1.02 → -0.84 2.75 -1.06", "O -6.25 -1.03 -5.14 → -6.29 -0.95 -5.02", "O 2.65 1.49 -0.07 → 2.65 1.57 0.03", "O -6.74 -1.09 -2.47 → -6.72 -1.07 -2.42", "Zr 1.70 -2.27 1.20 → 1.60 -2.16 1.20", "Zr -3.69 -2.18 1.24 → -3.63 -2.35 1.17", "O -3.12 1.74 2.78 → -2.90 1.61 2.37", "Zr -0.10 2.77 -6.15 → -0.01 2.77 -6.42", "Zr -6.41 0.50 1.52 → -6.70 0.48 1.68", "Zr -6.07 2.70 -1.04 → -6.19 2.76 -1.02", "O -0.12 -3.16 0.85 → -0.18 -3.22 0.91", "Zr -3.64 3.17 1.18 → -3.57 3.20 1.13"]}, "run_times": ["r²SCAN single point, in the DFT code, 2 runs (97 atoms): 10 to 15 s each on 16 vCPUs (AMD EPYC).", "HSE06 single point, in the DFT code, 2 runs (97 atoms): 54 to 63 s each on 16 vCPUs (AMD EPYC).", "RPA+ single point on r²SCAN's orbitals, in the DFT code, 2 runs (97 atoms): 1,779 to 2,106 s each on 32 vCPUs (AMD EPYC).", "RPA+ single point on HSE06's orbitals, in the DFT code, 2 runs (97 atoms): 2,005 to 2,197 s each on 32 vCPUs (AMD EPYC)."]}